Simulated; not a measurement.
{"formula": "SrCa2CuF8", "space_group": "P-1", "property": "a calculation that gave no result", "of": {"calculation": "magnetocrystalline anisotropy", "settings": {"functional": "r2SCAN", "self-consistent": false}}, "method": {"name": "magnetocrystalline anisotropy, for the crystal as relaxed in r²SCAN+U (U = 3 eV on Cu)", "program": "dft"}, "notes": ["The remaining notes are on the crystal's structure and ground state.", "In our tests on five chlorides and bromides, the gap in r²SCAN with a U was up to 1.5 eV too narrow. We have tested no fluoride, whose gap may be several eV too narrow.", "r²SCAN+U can choose the wrong magnetic order, or give one to a crystal that really has none."], "caution": "The crystal's structure or ground state is in some doubt; see the notes after the results.", "structure": {"cell": {"a": 3.942, "b": 5.481, "c": 7.738, "alpha": 84.73, "beta": 89.01, "gamma": 85.31}, "sites": [["Sr", "1a", 0, 0, 0], ["Ca", "2i", 0.4908, 0.4794, 0.2591], ["Cu", "1b", 0, 0, 0.5], ["F", "2i", 0.032, 0.3221, 0.7604], ["F", "2i", 0.0528, 0.1833, 0.284], ["F", "2i", 0.4015, 0.7659, 0.4794], ["F", "2i", 0.5071, 0.7371, 0.9831]], "relaxed_in": "r²SCAN+U (U = 3 eV on Cu)", "starting_structure": "a calculated one from the Alexandria database"}, "ground_state": {"method": "r²SCAN+U", "program": "dft", "energy_above_hull_meV_per_atom": 57, "magnetic_order": "ferromagnetic", "kind_of_order_is_decided_in_this_method": false}, "notes_on_the_results": {"notes": ["The anisotropy is not settled, since second variation couldn't be solved, and self-consistent runs alone aren't made for an order of so low a symmetry. The finest k-mesh has 72 points, with a smearing of 0.05 eV.", "The remaining notes are on the crystal's structure and ground state.", "The magnetic order is undecided, since the lowest states are too close to rank with confidence.", "The gap depends on the order: in r²SCAN+U and on the same k-points, another state, with opposed spins and no net moment, has a gap that is 0.05 eV wider."]}, "run_times": {"this_calculation": ["r²SCAN single point with force-theorem magnetic anisotropy, stopped by an error (12 atoms, 72 k-points, spin-polarised): 29 s on 16 vCPUs (AMD EPYC).", "r²SCAN single point (12 atoms, 72 k-points, spin-polarised): 35 s on 4 vCPUs (AMD EPYC).", "pymatgen, Ewald sums of magnetic dipoles: 2 s on 4 vCPUs (AMD EPYC).", "Together these used 10 vCPU-minutes."]}}